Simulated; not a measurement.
{"material": "amorphous Sn₀.₈Si₀.₂O₂ on GaN", "family": "amorphous insulators on GaN and silicon carbide", "design": {"channel": "GaN", "host": "Sn", "guest": "Si", "share": 0.2, "nitrogen": 0}, "what": "one cell of amorphous Sn₀.₈Si₀.₂O₂", "formula": "Sn28O70Si7", "method": "Quenched from the melt with the learned potential PET-MAD, which also gave the vibrations, and relaxed with its cell in r²SCAN (our DFT code). The gap with vibrations is from one snapshot, so its difference from the gap at rest is noisy. A gap is at Γ. It passes over one filled level for every 20 anions, and up to as many empty ones that are spread over fewer than ten atoms. The optical permittivity is from r²SCAN in VASP.", "check_against_measurements": {"summary": "Barriers for holes were compared with 18 photoemission values from three groups, mostly of simple oxides on GaN. A change of insulator within one group's values was 0.63 eV off, against 1.03 eV for predicting no change, but among the metal oxides alone it was hardly better than predicting no change. Barriers for electrons failed the same check (1.6 eV off, no better than no change), and oxynitrides, the interface's own dipole and the other properties are unchecked.", "properties": {"barrier for holes": {"bar": "missed, with an error in a change of 0.63 eV, where 0.5 was allowed and predicting no change gives 1.03", "least_change_taken_as_resolved": "0.65 eV"}}, "failed": {"barrier for electrons": "an error in a change of 1.63 eV, against a bar of 0.50 and 1.60 for predicting no change"}}, "known_limit": "Against 12 measured cases on GaN and SiC, ten of this method's conduction edges were within about 0.8 eV, as often high as low. MgO's was about 3 eV too low, and that of an oxide of Al and Ti 1.5 eV too high. So a change in the barrier for electrons between insulators was no better than predicting none.", "caveats": ["By our own rule, a cell is partly crystallised if its cations' strongest Bragg peak is over half a perfect crystal's. Glassy ones have 0.15 to 0.4 of it, and some lie between.", "The hybrid's gaps of these glasses can miss those of real films by about 2 eV either way. Silica's is 9.9 eV against a measured 8.9 (Afanas'ev and Stesmans, 2000), and MgO's barriers on GaN are 2.3 eV for holes and 0.1 for electrons, against a measured 1.2 and 2.8 (Supardan and colleagues, 2019)."], "quench_ps": 13.8, "partly_crystallised": false, "density_g_cm3": 5.151, "optical_permittivity_zz": 3.411, "gap_ev": {"r2scan": 1.922, "hse06": 2.991, "dielectric_dependent_pbe0": 4.152, "dielectric_dependent_pbe0_with_vibrations": 3.921}, "cations": {"Si": {"anions_around": 4.0, "median_bond_angstrom": 1.623}, "Sn": {"anions_around": 5.393, "median_bond_angstrom": 2.034}}, "largest_force_left_ev_angstrom": 0.017, "structure_from_learned_potential": {"lattice_angstrom": [[11.507, 0.0, 0.0], [0.0, 11.507, 0.0], [0.0, 0.0, 11.507]], "sites_fractional": [["O", 0.2126, 0.3271, 0.963], ["Sn", 0.3999, 0.9602, 0.5795], ["Sn", 0.7861, 0.3558, 0.5743], ["O", 0.5124, 0.7056, 0.9654], ["Si", 0.6103, 0.1295, 0.324], ["O", 0.6781, 0.3857, 0.7287], ["O", 0.4088, 0.2138, 0.8576], ["Si", 0.1202, 0.0222, 0.0314], ["O", 0.3658, 0.7936, 0.5612], ["O", 0.8626, 0.112, 0.8448], ["Sn", 0.332, 0.7001, 0.2587], ["O", 0.0605, 0.1761, 0.4666], ["O", 0.5113, 0.2138, 0.6264], ["Sn", 0.5714, 0.8358, 0.8136], ["O", 0.5542, 0.9458, 0.6756], ["O", 0.0415, 0.572, 0.9226], ["O", 0.8156, 0.1893, 0.6098], ["O", 0.9154, 0.7153, 0.4733], ["O", 0.1269, 0.4495, 0.4517], ["Sn", 0.624, 0.3809, 0.1549], ["O", 0.0856, 0.1845, 0.7522], ["O", 0.8747, 0.607, 0.1463], ["Sn", 0.7832, 0.535, 0.761], ["O", 0.5237, 0.9632, 0.4586], ["O", 0.7182, 0.9296, 0.8754], ["O", 0.8753, 0.8246, 0.2193], ["O", 0.9043, 0.7838, 0.9964], ["Sn", 0.9968, 0.0339, 0.7799], ["O", 0.363, 0.5848, 0.3753], ["O", 0.7855, 0.5234, 0.9269], ["O", 0.4632, 0.7033, 0.7445], ["Sn", 0.3811, 0.3445, 0.9794], ["Sn", 0.8384, 0.7903, 0.8416], ["Sn", 0.5317, 0.8747, 0.3034], ["O", 0.602, 0.537, 0.0849], ["O", 0.7841, 0.3527, 0.092], ["O", 0.7682, 0.5343, 0.5868], ["O", 0.1871, 0.2846, 0.2484], ["Sn", 0.9961, 0.8423, 0.5577], ["O", 0.3618, 0.8573, 0.3105], ["Sn", 0.3567, 0.0499, 0.875], ["O", 0.1185, 0.752, 0.6468], ["O", 0.6362, 0.1454, 0.8617], ["O", 0.2538, 0.0692, 0.0096], ["O", 0.7681, 0.0799, 0.0474], ["O", 0.5046, 0.1933, 0.3926], ["Sn", 0.1789, 0.5775, 0.0298], ["Si", 0.4189, 0.6746, 0.6073], ["O", 0.1399, 0.4684, 0.7193], ["O", 0.2436, 0.651, 0.8734], ["Sn", 0.0944, 0.6335, 0.7625], ["Sn", 0.2543, 0.4351, 0.5629], ["O", 0.0724, 0.9989, 0.6272], ["O", 0.6913, 0.704, 0.8172], ["Sn", 0.6855, 0.9354, 0.5257], ["Sn", 0.1831, 0.1293, 0.5913], ["O", 0.209, 0.6977, 0.1456], ["Sn", 0.9074, 0.48, 0.0365], ["O", 0.5317, 0.6243, 0.5408], ["O", 0.0753, 0.4709, 0.1209], ["Sn", 0.4107, 0.5972, 0.8746], ["Sn", 0.5587, 0.2749, 0.7815], ["O", 0.8638, 0.9635, 0.5105], ["O", 0.3226, 0.5747, 0.6356], ["O", 0.9822, 0.3372, 0.9557], ["Sn", 0.8827, 0.1318, 0.461], ["Sn", 0.8401, 0.1891, 0.1556], ["O", 0.5076, 0.409, 0.2714], ["O", 0.3003, 0.0277, 0.7154], ["Si", 0.5124, 0.2806, 0.5028], ["O", 0.6993, 0.7524, 0.0932], ["O", 0.9168, 0.888, 0.728], ["Sn", 0.5249, 0.5129, 0.4044], ["Si", 0.8402, 0.7393, 0.1149], ["O", 0.8862, 0.3159, 0.4273], ["Si", 0.745, 0.071, 0.9079], ["Sn", 0.0593, 0.3206, 0.3618], ["Sn", 0.9992, 0.9254, 0.2699], ["O", 0.915, 0.6567, 0.7528], ["O", 0.7058, 0.0897, 0.4236], ["O", 0.0805, 0.8914, 0.4109], ["O", 0.4574, 0.9212, 0.91], ["Sn", 0.0424, 0.3442, 0.794], ["O", 0.0374, 0.135, 0.0609], ["O", 0.6781, 0.8226, 0.3807], ["Sn", 0.7497, 0.6771, 0.4759], ["O", 0.4568, 0.4309, 0.84], ["O", 0.6859, 0.2234, 0.2446], ["O", 0.111, 0.9377, 0.1425], ["O", 0.9047, 0.4047, 0.7102], ["Si", 0.5845, 0.6726, 0.0855], ["O", 0.5239, 0.2903, 0.048], ["O", 0.417, 0.3884, 0.4956], ["O", 0.2503, 0.2812, 0.6303], ["O", 0.0812, 0.9616, 0.9103], ["O", 0.5035, 0.7222, 0.1951], ["O", 0.6796, 0.5753, 0.3575], ["O", 0.5732, 0.0264, 0.2363], ["Sn", 0.1051, 0.2934, 0.0969], ["O", 0.9089, 0.0792, 0.2856], ["O", 0.2976, 0.059, 0.4877], ["O", 0.6302, 0.3597, 0.486], ["O", 0.7167, 0.7884, 0.6083], ["O", 0.9627, 0.3, 0.2094], ["O", 0.3472, 0.5163, 0.0274]]}, "structure_after_r2scan": {"lattice_angstrom": [[11.418, 0.259, -0.141], [0.259, 11.528, -0.3], [-0.141, -0.3, 11.38]], "sites_fractional": [["O", 0.1981, 0.3276, 0.9507], ["Sn", 0.3988, 0.954, 0.5918], ["Sn", 0.7889, 0.3508, 0.5812], ["O", 0.5042, 0.6887, 0.9683], ["Si", 0.6167, 0.1286, 0.3137], ["O", 0.6761, 0.3865, 0.7301], ["O", 0.4107, 0.2068, 0.8487], ["Si", 0.1317, 0.0268, 0.0277], ["O", 0.3593, 0.7905, 0.5603], ["O", 0.8648, 0.0977, 0.8355], ["Sn", 0.3231, 0.7158, 0.2725], ["O", 0.075, 0.1759, 0.464], ["O", 0.5225, 0.2111, 0.6203], ["Sn", 0.5566, 0.828, 0.8521], ["O", 0.499, 0.9523, 0.7395], ["O", 0.0372, 0.5453, 0.911], ["O", 0.8238, 0.182, 0.6062], ["O", 0.9149, 0.709, 0.4722], ["O", 0.1325, 0.4479, 0.4569], ["Sn", 0.6177, 0.3794, 0.1577], ["O", 0.0799, 0.191, 0.7484], ["O", 0.8842, 0.6287, 0.135], ["Sn", 0.7779, 0.5356, 0.7686], ["O", 0.539, 0.9547, 0.4851], ["O", 0.7099, 0.9342, 0.866], ["O", 0.8747, 0.8513, 0.1881], ["O", 0.8865, 0.7814, 0.9634], ["Sn", 0.0102, 0.0328, 0.7723], ["O", 0.3634, 0.5962, 0.3788], ["O", 0.7716, 0.5243, 0.9342], ["O", 0.4438, 0.7134, 0.7583], ["Sn", 0.37, 0.3425, 0.9643], ["Sn", 0.8233, 0.8035, 0.8005], ["Sn", 0.5296, 0.8783, 0.3108], ["O", 0.6094, 0.5402, 0.1068], ["O", 0.7801, 0.3538, 0.0984], ["O", 0.7656, 0.5322, 0.591], ["O", 0.1923, 0.2818, 0.2467], ["Sn", 0.0142, 0.8341, 0.5431], ["O", 0.3593, 0.8724, 0.3265], ["Sn", 0.3728, 0.0412, 0.8736], ["O", 0.1238, 0.7332, 0.6383], ["O", 0.6434, 0.1561, 0.8627], ["O", 0.2575, 0.0827, 0.003], ["O", 0.7772, 0.0789, 0.0433], ["O", 0.5085, 0.1903, 0.3857], ["Sn", 0.164, 0.5814, 0.0345], ["Si", 0.4123, 0.6756, 0.6171], ["O", 0.1415, 0.4667, 0.7185], ["O", 0.2227, 0.663, 0.8826], ["Sn", 0.0839, 0.6321, 0.7605], ["Sn", 0.2567, 0.4298, 0.5758], ["O", 0.0755, 0.0002, 0.6105], ["O", 0.6823, 0.7057, 0.8065], ["Sn", 0.7152, 0.9378, 0.5021], ["Sn", 0.1895, 0.1319, 0.6017], ["O", 0.1973, 0.7014, 0.1568], ["Sn", 0.8946, 0.4782, 0.0459], ["O", 0.5305, 0.6204, 0.558], ["O", 0.0722, 0.4745, 0.1255], ["Sn", 0.3891, 0.5954, 0.8674], ["Sn", 0.5589, 0.2776, 0.7797], ["O", 0.8873, 0.9582, 0.4816], ["O", 0.3249, 0.5732, 0.6505], ["O", 0.9699, 0.3312, 0.9639], ["Sn", 0.9001, 0.1321, 0.457], ["Sn", 0.8504, 0.1903, 0.1518], ["O", 0.5006, 0.4058, 0.2746], ["O", 0.2795, 0.0236, 0.7252], ["Si", 0.5166, 0.2791, 0.5001], ["O", 0.6894, 0.7578, 0.0845], ["O", 0.9347, 0.8853, 0.7125], ["Sn", 0.5218, 0.5115, 0.4124], ["Si", 0.8352, 0.7535, 0.0895], ["O", 0.8912, 0.314, 0.4338], ["Si", 0.7491, 0.0707, 0.9027], ["Sn", 0.0654, 0.3185, 0.3652], ["Sn", 0.0126, 0.9221, 0.2552], ["O", 0.9077, 0.6528, 0.7442], ["O", 0.7178, 0.0876, 0.4107], ["O", 0.0951, 0.8557, 0.3881], ["O", 0.4588, 0.9234, 0.9639], ["Sn", 0.0507, 0.3549, 0.8122], ["O", 0.0383, 0.1367, 0.0624], ["O", 0.6858, 0.814, 0.3728], ["Sn", 0.7519, 0.6709, 0.4837], ["O", 0.4437, 0.4276, 0.8297], ["O", 0.6867, 0.2182, 0.2357], ["O", 0.1306, 0.943, 0.1375], ["O", 0.9058, 0.4037, 0.7204], ["Si", 0.5809, 0.6726, 0.0924], ["O", 0.5185, 0.3007, 0.0376], ["O", 0.4173, 0.3886, 0.4985], ["O", 0.2653, 0.2787, 0.6407], ["O", 0.0899, 0.9601, 0.9061], ["O", 0.496, 0.7313, 0.1988], ["O", 0.6722, 0.5728, 0.364], ["O", 0.5738, 0.0174, 0.2351], ["Sn", 0.1038, 0.2958, 0.0968], ["O", 0.9268, 0.0834, 0.2801], ["O", 0.3077, 0.0595, 0.4958], ["O", 0.633, 0.3558, 0.4851], ["O", 0.7263, 0.8094, 0.6129], ["O", 0.9634, 0.3084, 0.2143], ["O", 0.3322, 0.5142, 0.0181]]}, "run_times": ["r²SCAN and HSE06 on the channel's crystal in our DFT code (4 atoms): 11 s on 16 vCPUs (Intel Xeon).", "melt, quench and vibrations of the glass with PET-MAD, 6 runs (105 atoms): 2,353 to 2,868 s each on 4 vCPUs (AMD EPYC).", "r²SCAN relaxation of the glass in our DFT code, 6 runs (105 atoms): 140 to 431 s each on 16 vCPUs (AMD EPYC, Intel Xeon).", "levels of the glass in our DFT code, once with HSE06 and twice with dielectric-dependent PBE0, 6 runs (105 atoms): 284 to 977 s each on 16 vCPUs (AMD EPYC, Intel Xeon).", "melt and quench of the insulator on the channel with PET-MAD, 10 runs (297 atoms): 939 to 1,932 s each on 16 vCPUs (AMD EPYC).", "r²SCAN relaxation of the stack in our DFT code, 10 runs (387 atoms): 397 to 1,516 s each on 16 vCPUs (Intel Xeon)."]}